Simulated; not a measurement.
{"formula": "In8As7P", "space_group": "F-43m", "property": "Seebeck coefficient against doping and temperature", "of": {"carriers": "holes"}, "method": {"name": "Boltzmann equation at a constant relaxation time, on HSE06's bands with spin–orbit coupling, as our own script fitted them to its levels and r²SCAN's", "program": "The DFT code and BoltzTraP2 26.3.1", "known_error": "In our tests on 16 doped crystals with gaps under 1 eV in r²SCAN, it missed 66 measured coefficients by 20 μV/K in the median, and nine in ten by under 70."}, "notes": ["BoltzTraP2 interpolated the bands from 55 k-points that symmetry leaves distinct, and misses further points near the edges by about 3 meV.", "The undoped values hang on the gap, and the coefficient above all on the assumption that electrons and holes have the same relaxation time. At 300 and 600 K they hold only for a perfect crystal, since a real one's defects can outnumber so few carriers. At 300 K the coefficient can be tens of μV/K off, since the sums count no state over 18 kT from the Fermi level.", "Each mass is that of one parabolic band with as many holes and the same conductivity or Seebeck coefficient. Those are of the holes alone, and count the undoped crystal's own among them.", "While one sign of carrier conducts, the coefficient depends on how the relaxation time changes with energy, and not on its length. The second set of values has scattering in proportion to the density of states, which in doped crystals missed measurements by more, nearly always falling short, and sometimes had the wrong sign.", "Doping only moves the Fermi level in the static crystal's bands, which is crude at 10²¹ per cm³. Phonon drag and polarons are left out, and whether the crystal can be so doped or so heated isn't calculated."], "caution": "The crystal's structure or ground state is in some doubt; see the notes after the results.", "values": {"net_doping_per_cm3": [1e+18, 1e+19, 1e+20, 1e+21], "seebeck_coefficient_microvolt_per_K": {"300 K": [440, 248, 98, 39], "600 K": [517, 353, 179, 72], "900 K": [17, 402, 238, 98]}, "seebeck_coefficient_with_scattering_by_density_of_states_microvolt_per_K": {"300 K": [379, 191, 52, 11], "600 K": [-257, 257, 109, 30], "900 K": [-285, -184, 142, 50]}, "conductivity_over_relaxation_time_1e18_per_ohm_m_s": {"300 K": [0.063, 0.62, 5.7, 49], "600 K": [0.059, 0.57, 5.4, 47], "900 K": [0.16, 0.55, 5.2, 46]}, "undoped_seebeck_coefficient_microvolt_per_K": {"300 K": -644, "600 K": -310, "900 K": -201}, "undoped_seebeck_coefficient_with_scattering_by_density_of_states_microvolt_per_K": {"300 K": -742, "600 K": -348, "900 K": -219}, "undoped_conductivity_over_relaxation_time_1e18_per_ohm_m_s": {"300 K": 0.00013, "600 K": 0.033, "900 K": 0.25}, "undoped_carriers_of_each_sign_per_cm3": {"300 K": 160000000000000.0, "600 K": 5.1e+16, "900 K": 4.8e+17}, "fermi_level_below_the_valence_band_top_eV": {"300 K": [-0.07, 0.0, 0.11, 0.37], "600 K": [-0.19, -0.07, 0.08, 0.36], "900 K": [-0.33, -0.17, 0.03, 0.34]}, "conductivity_mass_in_electron_masses": {"300 K": [0.45, 0.45, 0.5, 0.58], "600 K": [0.49, 0.49, 0.52, 0.59], "900 K": [0.53, 0.53, 0.54, 0.61]}, "seebeck_mass_in_electron_masses": {"300 K": [0.66, 0.67, 0.75, 1.3], "600 K": [0.77, 0.78, 0.86, 1.2], "900 K": [0.9, 0.9, 0.96, 1.2]}, "highest_power_factor_over_relaxation_time_1e10_W_per_m_K2_s": {"300 K": 7.3, "600 K": 25, "900 K": 46}, "doping_at_that_power_factor_per_cm3": {"300 K": 1e+21, "600 K": 8e+20, "900 K": 7e+20}, "seebeck_coefficient_at_that_power_factor_microvolt_per_K": {"300 K": 40, "600 K": 81, "900 K": 117}, "with_a_coefficient_of_at_least_100_microvolt_per_K": {"highest_power_factor_over_relaxation_time_1e10_W_per_m_K2_s": {"300 K": 5.4, "600 K": 24}, "doping_at_that_power_factor_per_cm3": {"300 K": 9e+19, "600 K": 5e+20}, "seebeck_coefficient_at_that_power_factor_microvolt_per_K": {"300 K": 103, "600 K": 101}}, "gap_of_these_bands_eV": 0.47}, "structure": {"cell": {"a": 12.114}, "sites": [["In", "16e", 0.1251, 0.1251, 0.1251], ["In", "16e", 0.6228, 0.6228, 0.6228], ["As", "4a", 0, 0, 0], ["As", "24g", 0.5004, 0.25, 0.25], ["P", "4b", 0.5, 0.5, 0.5]], "relaxed_in": "r²SCAN+rVV10", "starting_structure": "an ordered model of a disordered alloy, made by putting other elements into a structure from the Materials Project or the Crystallography Open Database and relaxing it with the learned potential PET-OMat"}, "ground_state": {"method": "r²SCAN+rVV10", "program": "dft", "energy_above_hull_meV_per_atom": 2, "magnetic_order": "none"}, "notes_on_the_results": {"notes": ["The bands are r²SCAN's, corrected by a fit to HSE06's own levels at 33 k-points. Near the edges the fit misses a point that is left out of it by about 4 meV, on average.", "The bands have a gap of 0.47 eV, against a gap of 0.16 eV in r²SCAN with spin–orbit coupling. HSE06 was made self-consistent on a thin k-mesh, which can widen a narrow gap by about 0.05 eV.", "Within 0.3 eV of their top, the valence bands have maxima at Γ (one valley, shared by 2 bands).", "The undoped crystal's own electrons and holes change the coefficient by 10 μV/K or more up to 10¹⁸ per cm³ at 600 K and up to 10¹⁹ at 900 K, and the second set's often at heavier doping and lower temperature too. Those values hang on the gap, and on giving electrons and holes the same relaxation time.", "The highest power factor is sought among the dopings of 10¹⁷ to 10²¹ per cm³ that give the coefficient the carriers' own sign, and leave the Fermi level within 0.5 eV of the gap. At 300 and 600 K its coefficient is under 100 μV/K in size, so the carriers' own conduction of heat would leave a poor thermoelectric.", "The remaining notes are on the crystal's structure and ground state.", "In r²SCAN+rVV10, a gap as narrow as this crystal's is often half the real one, or less."]}, "run_times": {"this_property": ["r²SCAN single point, 2 runs (16 atoms): 9 s (3×3×3 k-mesh) and 18 s (5×5×5 k-mesh) on 4 vCPUs (AMD EPYC).", "r²SCAN single point with band energies (16 atoms, 4×4×4 k-mesh, bands at 32 k-points): 14 s on 16 vCPUs (AMD EPYC).", "r²SCAN single point with band energies, 2 runs (16 atoms, 4×4×4 k-mesh, bands at 2 k-points): 13 to 15 s each on 4 vCPUs (AMD EPYC).", "r²SCAN+SOC single point with band energies, 5 runs (16 atoms, 4×4×4 k-mesh): from 18 s (bands at 3 k-points) to 50 s (bands at 32 k-points) on 16 vCPUs (AMD EPYC), summing to 2.7 min.", "Gaussian-process model of a hybrid's correction to the bands, 3 runs: 1 to 2 s each on 4 vCPUs (AMD EPYC), summing to 4 s.", "HSE06+SOC single point with band energies, 4 runs (16 atoms, 2×2×2 k-mesh, light settings): from 2.5 min (bands at 6 k-points) to 3.1 min (bands at 9 k-points) on 32 vCPUs (AMD EPYC), summing to 11 min.", "BoltzTraP2, band interpolation and Boltzmann transport (16 atoms, 24 bands, 55 irreducible k-points): 5 s on 4 vCPUs (AMD EPYC).", "BoltzTraP2, band interpolation and search for valleys (16 atoms, 24 bands, 55 irreducible k-points): 5 s on 4 vCPUs (AMD EPYC).", "Together these used 6.8 vCPU-hours."]}}